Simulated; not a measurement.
{"subject": "Segregation of P to the coincidence interface of Mo(110) with Ti-terminated TiN(111)", "series": ["Guests at the coincidence interface of Mo(110) with Ti-terminated TiN(111), in which the guest changes", "P at the interfaces of Mo (bcc), in which the other material or the faces that meet changes"], "method": "Plane-wave PAW r²SCAN, at a cutoff of 510 eV, with no spin–orbit coupling, zero-point energy or entropy. The periodic cell has 175 sites and one guest for every 0.98 nm² of the interface, 7.7 Å from its images. Its size is fixed, and its second interface, whose atoms are held, is 13.5 Å away across the Mo. The learned potential PET-MAD proposed forms at the interface from 104 starts. r²SCAN relaxed 8 of those forms, mostly the likeliest to be lowest. The perfect crystal, in a cell of 128 sites, was searched likewise. The starts had the guest both on sites and in holes, and an atom that it replaces goes to the perfect crystal. A guest beside a vacancy wasn't tried, and a large one may lie lower there. Nor was it tried on the sites of the TiN or inside that, where it may lie lower. Relaxations ran to 0.015 eV/Å, looser than the program's default, on 4 k-points with a Gaussian smearing of 0.25 eV. Each energy is a single point on 24 k-points, at a smearing of 0.15 eV, with a search for lower electronic states, extrapolated to no smearing. In those the program solves a few k-points and interpolates to the rest, which isn't its default, and the search's trials take a coarser mesh. The other cells' meshes are about as dense. The other methods are such single points on r²SCAN's lowest structures, scaled to their own volume of Mo: PBEsol (480 eV, lengths × 0.9932) and RPBE (480 eV, lengths × 1.008). Neighbours are an element's atoms up to 1.25 times as far as its nearest. A segregation energy is a form's energy less that of the guest's lowest form in the perfect crystal, so a negative one means that the interface binds it. Whether the guest would dissolve or precipitate isn't tested.", "known_errors": "In our tests on 6 cases at interfaces, twice the area moved the lowest segregation energy by 0.04 eV on average (8% of the mean size, and at most 0.11 eV), and the change in the work of separation by 0.07 eV on average (8% of the mean size, and at most 0.18 eV). Harder searches on other potentials found a form over 0.05 eV lower, in the bulk or at the interface, in none of 20 random cases, and on the faces in 4 of 20. None of those tests had a compound wire or SiO2. ", "lab_check": "Too few measurements could be compared to pass or fail our segregation energies at interfaces. Against the only one, a loosely measured enthalpy at Al's interface with Al₂O₃, r²SCAN bound the guest too weakly, by 57% of the measured size.", "clean_interface": {"method": "r²SCAN", "surface_cells_of_wire_and_partner": [14, 13], "angle_between_their_shortest_lattice_vectors_deg": 0.8, "wire_strain_percent": 0, "partner_principal_strains_percent": [0.2, -2.7], "wire_thickness_A": 13.5, "partner_thickness_A": 9.7, "wire_atoms_in_a_full_layer": 14, "wire_atoms_added_at_the_interface": 0, "wires_outer_layers": [{"atoms": 14, "spacing_from_the_partners_first_layer_A": 2.35}], "pairs_across_the_interface": {"Mo-N": {"shortest_A": 3.59}, "Mo-Ti": {"shortest_A": 2.71, "within_3.77_A": {"pairs_per_nm2": 51.9, "mean_A": 3.07}}}, "work_of_separation_J_m2": 5.09, "work_of_parting_one_layer_within_the_wire_J_m2": 6.05, "found_by": "learned potentials' searches over translations and the number of the wire's atoms, with the lowest forms relaxed in r²SCAN. The orientation and termination were chosen, and the interface was kept sharp."}, "in_the_perfect_crystal": [{"form": "in place of Mo", "r²SCAN": {"site_without_the_guest": {"neighbours": "14 Mo at a mean 2.91 Å", "Voronoi_volume_A3": 15.6}, "guest_to_neighbours_A": {"Mo": [2.72, 2.72, 2.72, 2.72, 2.72, 2.72, 2.72, 2.72, 3.14, 3.14, 3.14, 3.14, 3.14, 3.14]}, "guest_Voronoi_volume_A3": 15.5, "largest_move_of_the_host_A": 0.01, "guest_Bader_charge_e": -1.03}}], "at_the_interface": [{"form": "in place of Mo, 1.2 Å from the plane", "such_places_per_nm2": 1.02, "r²SCAN": {"site_without_the_guest": {"neighbours": "10 Mo at a mean 2.89 Å, 3 Ti at a mean 2.97 Å and 3 N at a mean 4.15 Å", "Voronoi_volume_A3": 16.2}, "guest_to_neighbours_A": {"Mo": [2.6, 2.62, 2.62, 2.66, 2.8, 2.82, 3.07, 3.08, 3.13], "Ti": [2.68, 3.01, 3.07], "N": [3.55, 4.39]}, "guest_Voronoi_volume_A3": 15.7, "largest_move_of_the_host_A": 0.1, "guest_Bader_charge_e": -1.22, "segregation_energy_eV": -0.9}}, {"form": "in place of Mo, 1.2 Å from the plane", "such_places_per_nm2": 1.02, "r²SCAN": {"site_without_the_guest": {"neighbours": "10 Mo at a mean 2.89 Å, 3 Ti at a mean 2.96 Å and 3 N at a mean 4.14 Å", "Voronoi_volume_A3": 16.1}, "guest_to_neighbours_A": {"Mo": [2.61, 2.61, 2.64, 2.67, 2.81, 2.82, 3.04, 3.06, 3.15], "Ti": [2.68, 2.99, 3.06], "N": [3.54]}, "guest_Voronoi_volume_A3": 15.6, "largest_move_of_the_host_A": 0.1, "guest_Bader_charge_e": -1.23, "segregation_energy_eV": -0.88}}, {"form": "in place of Mo, 1.2 Å from the plane", "such_places_per_nm2": 1.02, "r²SCAN": {"site_without_the_guest": {"neighbours": "10 Mo at a mean 2.89 Å and 3 Ti at a mean 2.92 Å", "Voronoi_volume_A3": 16.2}, "guest_to_neighbours_A": {"Mo": [2.59, 2.66, 2.66, 2.78, 2.9, 2.91, 2.98, 3.21], "Ti": [2.65, 2.8, 2.82]}, "guest_Voronoi_volume_A3": 15.7, "largest_move_of_the_host_A": 0.07, "guest_Bader_charge_e": -1.3, "segregation_energy_eV": -0.84}}, {"form": "in place of Mo, 1.2 Å from the plane", "such_places_per_nm2": 1.02, "r²SCAN": {"site_without_the_guest": {"neighbours": "10 Mo at a mean 2.90 Å, 3 Ti at a mean 2.98 Å and 3 N at a mean 4.08 Å", "Voronoi_volume_A3": 16.4}, "guest_to_neighbours_A": {"Mo": [2.6, 2.62, 2.65, 2.66, 2.77, 2.81, 3.08, 3.09, 3.12], "Ti": [2.69, 2.96, 3.18], "N": [3.57, 4.33]}, "guest_Voronoi_volume_A3": 15.7, "largest_move_of_the_host_A": 0.18, "guest_Bader_charge_e": -1.22, "segregation_energy_eV": -0.83}}, {"form": "in place of Mo, 1.2 Å from the plane", "such_places_per_nm2": 1.02, "r²SCAN": {"site_without_the_guest": {"neighbours": "10 Mo at a mean 2.90 Å and 3 Ti at a mean 2.94 Å", "Voronoi_volume_A3": 16.3}, "guest_off_that_site_A": 0.34, "guest_to_neighbours_A": {"Mo": [2.59, 2.61, 2.65, 2.82, 2.88, 2.92, 3.06], "Ti": [2.65, 2.74, 2.83]}, "guest_Voronoi_volume_A3": 15.8, "largest_move_of_the_host_A": 0.1, "guest_Bader_charge_e": -1.31, "segregation_energy_eV": -0.82}}, {"form": "in place of Mo, 1.2 Å from the plane (the roomiest site)", "such_places_per_nm2": 1.02, "r²SCAN": {"site_without_the_guest": {"neighbours": "10 Mo at a mean 2.91 Å, 3 Ti at a mean 2.97 Å and 3 N at a mean 3.97 Å", "Voronoi_volume_A3": 16.5}, "guest_off_that_site_A": 0.45, "guest_to_neighbours_A": {"Mo": [2.56, 2.59, 2.65, 2.85, 2.88, 2.95, 3.15], "Ti": [2.65, 2.65, 2.86]}, "guest_Voronoi_volume_A3": 15.9, "largest_move_of_the_host_A": 0.14, "guest_Bader_charge_e": -1.32, "segregation_energy_eV": -0.74}}, {"form": "in place of Mo, 3.4 Å from the plane (the tightest site)", "such_places_per_nm2": 1.02, "r²SCAN": {"site_without_the_guest": {"neighbours": "14 Mo at a mean 2.90 Å", "Voronoi_volume_A3": 15.5}, "guest_to_neighbours_A": {"Mo": [2.62, 2.69, 2.7, 2.72, 2.72, 2.74, 2.75, 2.78, 3.06, 3.08, 3.1, 3.15, 3.17, 3.19]}, "guest_Voronoi_volume_A3": 15.4, "largest_move_of_the_host_A": 0.05, "guest_Bader_charge_e": -1.03, "segregation_energy_eV": -0.02}}], "lowest_form": {"segregation_energy_eV": {"r²SCAN": -0.9, "PBEsol": -0.78, "RPBE": -0.82}, "agreement": "The methods agree on the sign. In r²SCAN, PBEsol and RPBE the interface binds the guest. They span 0.12 eV, or 13% of the largest."}, "cohesion": {"method": "The cell is parted between its two materials by 13 Å of vacuum, with a dipole correction, and relaxed. The change in the work of separation is the guest's energy on the faces less that in its lowest form at the interface (Rice and Wang's measure), so a positive one strengthens it and a negative one embrittles it. This is ideal brittle parting, with no plasticity, and it matters only as far as the guest gathers there. r²SCAN relaxed 4 of the potential's forms on the faces. The two materials stay joined at the cell's second interface.", "lab_check": "This sort missed its lab check, of the sign of a guest's effect on adhesion. With the guest in the lowest form that counted on either face, r²SCAN (in some cases r²SCAN+rVV10) had the right sign in 12 of 13 cases where it lowers a measured adhesion, and in 6 of 11 where it raises one (3 of 11 before we found values on oxides' faces unsound, and stopped counting them). With the guest kept on the wire's face those were 9 of 13 and 9 of 11. Most of the measurements are loose, and a bare face can be far more reactive than a real one.", "doubts": ["Some of these results are doubtful; see the notes after them."], "with_the_guest_on_the_face_of_the_wire": {"form": "added, 1.7 Å beyond the outermost plane of the face of Mo", "r²SCAN": {"guest_to_neighbours_A": {"Mo": [2.37, 2.37, 2.73, 2.73]}, "largest_move_of_the_host_A": 0.1, "guest_Bader_charge_e": -0.84, "change_in_work_function_eV": 0.16, "segregation_energy_eV": -2.51}, "change_in_work_of_separation_eV_per_guest": {"r²SCAN": -1.61, "PBEsol": -1.3, "RPBE": -1.56}, "at_this_coverage": {"r²SCAN": {"J_m2": -0.26, "percent_of_the_clean_work": -5.2}}, "agreement": "The methods agree on the sign. In r²SCAN, PBEsol and RPBE it lowers the work of separation of the interface. They span 0.31 eV, or 19% of the largest."}, "with_the_guest_on_the_face_of_the_other_material": {"form": "added, 1.8 Å beyond the outermost plane of the face of TiN", "r²SCAN": {"guest_to_neighbours_A": {"Ti": [2.4, 2.41, 2.51], "N": [3.3, 3.41, 3.43]}, "largest_move_of_the_host_A": 0.05, "guest_Bader_charge_e": -1.33, "change_in_work_function_eV": 0.21, "segregation_energy_eV": -2.25}, "change_in_work_of_separation_eV_per_guest": {"r²SCAN": -1.35, "PBEsol": -1.1, "RPBE": -1.4}, "at_this_coverage": {"r²SCAN": {"J_m2": -0.22, "percent_of_the_clean_work": -4.3}}, "agreement": "The methods agree on the sign. In r²SCAN, PBEsol and RPBE it lowers the work of this parting, which isn't the easiest. They span 0.30 eV, or 21% of the largest."}, "notes_on_the_results": {"doubts": ["In r²SCAN, PBEsol and RPBE, on the faces, the cell without the guest is magnetic, and the guest can change its moments."]}}, "structure": {"about": "The lowest form at the interface, relaxed in r²SCAN, in Å, from the guest outwards. The interface is normal to z.", "cell": [[7.276, 2.573, 0.0], [-1.819, 12.863, 0.0], [1.408, 1.398, 23.122]], "atoms": "P 0.00 0.00 0.00; Mo 0.85 1.15 -2.17; Mo 2.62 -0.13 0.03; Mo -0.90 2.47 0.04; Mo -2.66 -0.13 0.04; Ti 0.12 -1.35 2.31; Mo -0.98 -1.43 -2.20; Mo 0.75 -2.72 0.02; Ti -1.46 1.19 2.34; Mo -1.86 1.13 -2.16; Ti 1.49 1.21 2.40; Mo 1.85 2.46 0.06; Mo 1.71 -1.43 -2.19; Mo -1.97 -2.76 0.04; N 0.06 0.34 3.53; Ti -2.85 -1.39 2.41; Ti 3.11 -1.37 2.41; Mo -0.06 3.72 -2.15; Mo -3.65 2.42 0.06; N -1.30 -2.21 3.56; Mo -0.08 -0.14 -4.41; Mo 3.48 -2.74 0.03; Ti 0.01 3.77 2.38; N 1.64 -2.20 3.55; Mo -3.70 -1.43 -2.17; Mo -0.11 -4.01 -2.18; N -2.87 0.34 3.58; N 3.01 0.35 3.59; Ti -1.18 -3.93 2.40; N -1.44 2.91 3.57; N 1.49 2.91 3.59; Ti 1.79 -3.93 2.38; Ti -1.36 -0.51 4.76; Ti 1.58 -0.51 4.77; Mo 2.67 3.71 -2.15; Mo 0.85 5.00 0.06; Mo -0.98 2.43 -4.39; Mo -2.80 3.71 -2.15; Mo 2.64 -0.14 -4.41; Ti 0.03 2.06 4.76; Mo -2.81 -0.15 -4.40; Mo 0.82 -2.72 -4.41; Mo 2.63 -4.01 -2.17; Ti -2.89 3.78 2.37; Mo 1.74 2.43 -4.39; Ti 2.91 3.77 2.38; Mo -1.92 4.99 0.06; Mo -2.84 -4.01 -2.20; Mo -1.07 -5.33 0.04; Mo -1.91 -2.71 -4.40; Mo 1.66 -5.33 0.03; Ti 0.21 -3.06 4.77; Ti -2.90 2.06 4.77; N 0.30 -4.77 3.55; Ti 2.97 2.06 4.79; N 0.13 -1.37 6.03; Mo -3.71 2.41 -4.37; Mo 3.55 -2.71 -4.39; N -1.40 1.20 6.04; Ti -2.74 -3.08 4.79; N 1.53 1.20 6.04; Ti 3.16 -3.07 4.78; N -2.65 -4.78 3.56; N 0.00 5.50 3.57; Mo 0.84 5.00 -4.38; Mo -1.00 6.28 -2.15; N 3.24 -4.78 3.55; Mo 0.82 1.14 -6.64; N -2.81 -1.37 6.04; Ti 1.45 4.64 4.78; Ti -1.48 4.65 4.78; Mo 1.74 6.28 -2.15; Mo -0.99 -1.43 -6.65; N 3.07 -1.37 6.03; Mo -1.90 5.00 -4.38; Ti 0.39 -6.51 2.37; Ti 1.49 6.35 2.37; Mo -1.00 -5.29 -4.39; Mo -1.91 1.14 -6.64; Mo 1.74 -1.43 -6.64; Mo 1.73 -5.29 -4.39; N 0.02 3.78 6.03; N 2.92 5.50 3.58; N -2.92 5.51 3.56; Mo -1.92 -6.59 -2.16; Ti 0.10 0.33 7.29; N -1.25 -3.94 6.03; Ti -2.54 -6.51 2.38; N 1.70 -3.94 6.03; Ti -1.18 -5.64 4.78; Mo -0.08 3.71 -6.62; Ti 1.76 -5.64 4.77; N -2.91 3.78 6.03; N 2.95 3.78 6.04; Mo -0.09 -4.00 -6.63; Ti -1.32 -2.24 7.29; Mo -3.72 -1.43 -6.64; Ti 1.62 -2.24 7.29; Ti -2.83 0.34 7.30; Ti 3.03 0.33 7.30; Mo 2.60 7.55 0.05; Ti -1.41 2.92 7.30; Ti 1.52 2.92 7.30; Mo 2.64 3.72 -6.64; Mo -2.81 3.71 -6.62; Mo 2.64 -4.00 -6.63; Mo -2.82 -4.00 -6.64; N 4.65 -3.94 6.03; N -1.38 -0.53 8.51; N 1.54 -0.53 8.51; Ti 0.24 -4.81 7.29; N 0.06 2.06 8.50; N 1.44 6.35 6.03; N -1.50 6.35 6.03; Mo -0.09 -0.14 -8.88; Ti 4.57 -2.24 7.29; N 0.15 -3.10 8.51; Ti 2.87 7.22 4.77; Ti 0.00 5.50 7.30; N -2.86 2.06 8.50; N 2.97 2.05 8.50; Mo -1.01 2.42 -8.86; Mo 2.64 -0.14 -8.88; Mo 1.74 6.28 -6.61; Ti 3.20 -4.80 7.29; Mo 0.84 -2.71 -8.87; Mo -2.82 -0.14 -8.88; Mo 1.72 2.43 -8.87; Mo 0.83 -6.58 -6.62; Mo -2.81 -7.86 -4.39; Mo -1.90 -2.71 -8.87; Mo -1.91 -6.58 -6.62; N 3.11 -3.10 8.51; Ti -2.95 5.49 7.29; Ti 2.94 5.49 7.30; N 4.48 -0.53 8.51; N -1.44 4.64 8.50; Ti 0.04 -1.38 9.70; N 1.49 4.64 8.50; Ti -1.41 1.20 9.70; Ti 1.49 1.20 9.70; Mo -3.74 2.42 -8.85; Mo 3.57 -2.72 -8.85; Mo 0.81 5.00 -8.84; Ti -2.88 -1.38 9.70; Ti 2.98 -1.38 9.69; N -1.20 -5.67 8.50; Mo -1.92 5.00 -8.83; Mo -0.98 -5.29 -8.84; N 1.77 -5.66 8.50; Ti 0.07 3.79 9.70; Mo 1.74 -5.29 -8.82; Ti -1.33 -3.95 9.68; Ti 1.64 -3.94 9.67; Ti -2.85 3.79 9.69; Ti 2.97 3.78 9.70; Mo 0.79 1.14 -11.11; Mo -0.96 -1.41 -11.10; Mo 1.79 -1.39 -11.09; Mo -1.97 1.12 -11.10; Ti 4.62 -3.93 9.67; N 2.90 7.21 8.50; Mo -0.17 3.68 -11.07; Ti -1.49 6.37 9.67; Ti 1.48 6.37 9.68; Mo -0.03 -3.96 -11.08; Mo -3.72 -1.42 -11.10; Mo -2.88 3.68 -11.05; Mo 2.70 -3.98 -11.08; Mo -2.75 -3.96 -11.08; Mo -4.72 1.11 -11.09; Mo -2.82 -7.86 -8.83; Mo 1.72 6.26 -11.05; Mo 0.85 -6.58 -11.07; Mo -1.86 -6.56 -11.09"}, "run_times": ["relaxations with the learned potential PET-MAD, which propose the guest's sites, 3 runs (128 to 175 atoms): 93 to 293 s each on 16 vCPUs (AMD EPYC, Intel Xeon).", "r²SCAN relaxation, 15 runs (128 to 176 atoms): 151 to 1,176 s each on 8 vCPUs (AMD EPYC, Intel Xeon).", "r²SCAN single point, with a search for lower electronic states, in the DFT code, 13 runs (128 to 176 atoms): 35 to 90 s each on one H200.", "r²SCAN single point, with a search for lower electronic states, in the DFT code (128 atoms): 616 s on 16 vCPUs (AMD EPYC).", "PBEsol stresses of the perfect crystal, for its lattice, in the DFT code (1 atoms): 5 s on 16 vCPUs (AMD EPYC).", "PBEsol single point, with a search for lower electronic states, in the DFT code, 5 runs (128 to 176 atoms): 26 to 71 s each on one H200.", "PBEsol single point, with a search for lower electronic states, in the DFT code (128 atoms): 269 s on 16 vCPUs (AMD EPYC).", "RPBE stresses of the perfect crystal, for its lattice, in the DFT code (1 atoms): 4 s on 16 vCPUs (AMD EPYC).", "RPBE single point, with a search for lower electronic states, in the DFT code, 6 runs (128 to 176 atoms): 27 to 79 s each on one H200.", "RPBE single point, with a search for lower electronic states, in the DFT code (128 atoms): 164 s on 16 vCPUs (AMD EPYC).", "PBEsol single point, with a search for lower electronic states, in the DFT code, 2 runs (175 atoms): 31 to 40 s each on one H100.", "RPBE single point, with a search for lower electronic states, in the DFT code (175 atoms): 31 s on one H100.", "r²SCAN relaxation, 6 runs (175 to 176 atoms): 30 to 70 s each on one H200."]}